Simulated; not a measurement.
{"step": "Mo(NH3)(OH)* → MoO(NH3)* + H*", "face": "β-Mo₂N(001)", "about": "Part of a network of reactions for the thermal atomic layer deposition of Mo2N on itself. The slab was cut from the crystal at rev-vdW-DF2's lattice (a = 4.244, c = 7.987 Å), and is 10.3 Å thick, with its lowest 67% of atoms held and Mo and N outermost. In rev-vdW-DF2 it had the lowest surface energy of 12 endings with the film's own formula, of 8 low-index faces that aren't polar, each in its smallest cell. In rev-vdW-DF2's tests of this slab with Cl, CO and an adatom, a finer k-mesh than the energies' moved an energy of adsorption by up to 0.03 eV (1.3%), a wider cell (where the site was the same) by 0.01 eV (0.4%), and more held layers by 0.01 eV (0.6%), where the percentages are of those energies' mean size. In rev-vdW-DF2 3.5% of the bulk crystal's phonon modes are imaginary, down to 125i cm⁻¹, so it may distort, though this slab didn't. By that functional's static energies this ending would take up more N wherever the film is stable, so a lone fragment here binds to a face that would probably be partly covered. Vibrations are taken on a rigid slab, so by the reduced mass the stretch of a bond to one of its N, other than H's, can be a quarter or more too low. The film is taken to be this form of the crystal, though it may grow in another, or be amorphous.", "method": "Plane-wave PAW DFT in our DFT code. rev-vdW-DF2 made the structures and vibrations, from starts that learned potentials proposed, and r²SCAN+rVV10, optB88-vdW and RPBE are single points on those structures. optB88-vdW is close kin to rev-vdW-DF2, so their agreement shows little, and RPBE has no dispersion, so it binds large fragments too weakly. A star marks what is adsorbed. Each fragment is alone in its cell on a clean face, where a film that grows is crowded and rough. Energies are electronic, with no zero-point energy unless they say so. The slab is Mo72N36, with its lowest 72 atoms held, in a cell of 1.08 nm² by 27.5 Å, with a dipole correction. Its k-mesh is 2×2 shifted for structures and 3×3 shifted for energies, which are extrapolated from a Gaussian smearing of 0.2 eV. Each energy had a search for lower electronic states. rev-vdW-DF2's also tested for a magnet, and the other methods have spin only where it found one. Wavenumbers are with the slab held still, so by the reduced mass the stretch of a bond to one of its atoms is too low, by up to about half where that atom is much the lighter. Reactants and products are each at their lowest found, and apart, from runs that aren't among those timed here. Atoms count as bonded within 1.22 times the sum of their covalent radii plus 0.1 Å, and hollows of different stacking aren't told apart.", "search": "The learned potential PET-MAD began 18 scans and 40 guesses with the bonds half made, and refined the lowest, which it also tried at 24 other places. Another learned potential climbed from 32 copies of the lowest tops. DFT tried 4 of the lowest paths, and a lower one may exist. Moves between sites and conformers are taken to be faster than the step. One calculator jumped between all these structures, which is the likely cause of any warning on its trajectory's energy.", "known_errors": ["Against 15 barriers of small molecules on Ru, Rh, Ir and NiAl, derived from measurements (three are those of functionals that match molecular beams, one of them RPBE), the mean absolute error was 0.41 eV (46% of the mean size) in rev-vdW-DF2, 0.50 (55%) in r²SCAN+rVV10, 0.35 (39%) in optB88-vdW and 0.16 (18%) in RPBE. On average rev-vdW-DF2 put the 7 from the gas 0.56 eV (77%) too low, the 5 splittings on the surface 0.29 eV (31%) too low and the 3 recombinations 0.28 eV (22%) too high. In rev-vdW-DF2, 29 differences between them of over 0.2 eV (0.87 on average) were 58% off, and 86% had the right sign. So rev-vdW-DF2 missed our pass mark (0.2 eV and 25%, with differences under 50% off and 85% right in sign). RPBE met it. Trends between faces are barely tested. No measured case had a halogen, a precursor or a large ligand, or was on Mo or a silicide.", "In all 26 whole reactions that were checked against tabulated enthalpies (of metal halides, carbonyls and RuO₄), all four methods put the way from the gaseous precursor to the film too far uphill, by a mean 1.6 to 1.9 eV a molecule (47% to 57% of the mean size). Their spread doesn't show this error, and how it's shared among the steps is unknown.", "A random 162 steps were searched again on PET-MAD alone, about three times as hard and from another seed. In rev-vdW-DF2 its top was over 0.1 eV lower (about 14% of a typical barrier) in 24, and that much higher in 11. Only 10 of the lower ones were converged saddles that lead to the products, and those were at most 0.5 eV lower.", "As a test of the program alone, VASP made r²SCAN+rVV10 single points on the same structures for 1099 steps of smaller fragments without spin. Its barriers differed from our DFT code's by a mean 0.004 eV (0.6% of their mean size), and by at most 0.03."], "outcome": "The top is a saddle that was converged on DFT's forces, with a negative curvature along its mode. DFT relaxations from its two sides gave the structures before and after it. Those could stop at 0.05 eV/Å, so either may be a shelf and no true minimum.", "top_above_the_reactants_eV": {"rev-vdW-DF2": 0.91, "r²SCAN+rVV10": 0.95, "optB88-vdW": 0.99, "RPBE": 0.93, "range": "0.08 eV, 8% of their mean size (0.08 eV without RPBE)"}, "reaction_energy_eV": {"rev-vdW-DF2": -0.7, "r²SCAN+rVV10": -0.68, "optB88-vdW": -0.65, "RPBE": -0.64, "range": "0.06 eV, 9% of their mean size (0.05 eV without RPBE)", "signs": "agree"}, "rates": {"about": "By transition-state theory, at kT/h over the highest in free energy of the top and the two sides, with no tunnelling, diffusion or count of equivalent paths. Where two fragments meet, a constant is per site, and is to be multiplied by both coverages. The adsorbate's atoms vibrate harmonically on a rigid slab, with imaginary modes and those under 50 cm⁻¹ raised to that, which understates the entropy of what is loosely bound.", "°C": [200, 300, 400], "forward": {"rev-vdW-DF2_zero_point_change_to_the_top_eV": -0.14, "rev-vdW-DF2_prefactor_over_the_top_at_300_°C_per_s": "6.1e+12", "log10_rate_constant_per_s": {"rev-vdW-DF2": [4.6, 6.0, 7.1], "r²SCAN+rVV10": [4.1, 5.6, 6.7], "optB88-vdW": [3.7, 5.3, 6.5], "RPBE": [4.3, 5.8, 6.9], "range": [0.9, 0.7, 0.6], "range_without_RPBE": [0.9, 0.7, 0.6]}}, "backward": {"rev-vdW-DF2_zero_point_change_to_the_top_eV": 0.02, "rev-vdW-DF2_prefactor_over_the_top_at_300_°C_per_s": "5.3e+12", "log10_rate_constant_per_s": {"rev-vdW-DF2": [-4.7, -1.6, 0.5], "r²SCAN+rVV10": [-4.9, -1.8, 0.3], "optB88-vdW": [-5.0, -1.9, 0.3], "RPBE": [-4.3, -1.4, 0.7], "range": [0.7, 0.5, 0.4], "range_without_RPBE": [0.3, 0.3, 0.2]}}}, "in_rev-vdW-DF2": {"apart": {"Mo(NH3)(OH)*": "Mo to 4 Mo; O to 1 Mo", "MoO(NH3)*": "Mo to 4 Mo; O to 1 Mo", "H*": "H to 4 Mo"}, "along_the_path": {"before": {"eV_against_the_top_on_the_structures_mesh": -0.79, "parting_O6–H7_Å": 0.98, "bonded": "Mo to 4 Mo; O to 1 Mo"}, "top": {"eV_against_the_top_on_the_structures_mesh": 0.0, "parting_O6–H7_Å": 1.34, "bonded": "Mo to 4 Mo; O to 1 Mo; H to 1 Mo and 1 N"}, "after": {"eV_against_the_top_on_the_structures_mesh": -0.6, "parting_O6–H7_Å": 2.27, "bonded": "Mo to 4 Mo; O to 1 Mo; H to 1 N"}}, "at_the_top": {"bonds_to_the_slab_Å": {"Mo1–Mo(s)": [2.47, 2.64, 2.82, 2.86], "O6–Mo(s)": [2.12], "H7–N(s)": [1.24], "H7–Mo(s)": [2.15]}, "own_bonds_Å": {"Mo1–N2": 2.25, "N2–H3": 1.03, "N2–H4": 1.03, "N2–H5": 1.02, "Mo1–O6": 1.92}, "bader_charge_e": 0.15, "bader_charges_e": {"Mo1": 0.65, "N2": -1.09, "H3": 0.37, "H4": 0.4, "H5": 0.38, "O6": -1.07, "H7": 0.5}, "work_function_eV": {"clean": 4.15, "with_it": 3.28}, "d_band_centre_of_the_bonded_atoms_when_clean_eV": -0.3, "largest_move_of_a_slab_atom_Å": 0.16, "wavenumbers_cm-1": "1275i 79 96 117 149 178 189 286 366 451 550 589 639 949 1171 1372 1562 1578 3262 3364 3422", "structure_Å": "Mo1 0.00 0.00 1.48; N2 0.38 1.64 2.96; H3 -0.37 1.76 3.66; H4 0.41 2.49 2.37; H5 1.28 1.59 3.45; O6 -0.91 -1.67 1.73; H7 -0.27 -2.70 1.17; Mo(s) 1.58 1.20 -0.27; Mo(s) -1.43 -1.69 -0.33; Mo(s) -1.36 1.20 -0.20; Mo(s) 1.57 -1.60 -0.23; N(s) 0.11 -3.28 0.15"}}, "run_times": ["a search for a fragment's poses with the learned potential PET-MAD (115 atoms): 1,380 s on 16 vCPUs (AMD EPYC).", "a search for a step's saddles with the learned potential PET-MAD (115 atoms): 1,454 s on 16 vCPUs (AMD EPYC).", "rev-vdW-DF2 search for a saddle and its ends in our DFT code, with the learned potential PET-MAD choosing the steps, 2 runs (115 atoms): 667 to 1,308 s each on 16 vCPUs (AMD EPYC).", "rev-vdW-DF2 relaxation of a slab in our DFT code (108 atoms): 56 s on 16 vCPUs (AMD EPYC).", "rev-vdW-DF2 single point on a slab in our DFT code, with a search for lower electronic states, 3 runs (108 to 115 atoms): 31 to 1,487 s each on 16 vCPUs (AMD EPYC, Intel Xeon).", "r²SCAN+rVV10 single point on a slab in our DFT code, with a search for lower electronic states, 2 runs (108 to 115 atoms): 199 to 227 s each on 16 vCPUs (AMD EPYC).", "optB88-vdW single point on a slab in our DFT code, with a search for lower electronic states, 2 runs (108 to 115 atoms): 95 to 227 s each on 16 vCPUs (Intel Xeon).", "RPBE single point on a slab in our DFT code, with a search for lower electronic states, 2 runs (108 to 115 atoms): 53 to 122 s each on 16 vCPUs (AMD EPYC, Intel Xeon).", "searches for saddles and their ends with a learned potential, and not DFT (115 atoms): 15 s on one shared H100.", "rev-vdW-DF2 force constants of an adsorbate by finite differences in our DFT code, 2 runs (115 atoms): 378 to 521 s each on 16 vCPUs (AMD EPYC)."]}